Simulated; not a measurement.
{"formula": "La2Pd4ZnAl3", "space_group": "P-4m2", "property": "plasma frequency and Fermi velocity", "method": {"name": "r²SCAN", "program": "The DFT code and BoltzTraP2 26.3.1", "known_error": "In our tests on 28 metals, its plasma frequencies missed the measured ones by 13% in the median and were mostly too high, most of all in the magnets Fe and FeSn, at 1.7 and 2.6 times the measured."}, "notes": ["BoltzTraP2 interpolated the bands from 660 irreducible k-points. The sums over the Fermi surface are at 300 K, without spin–orbit coupling. The plasma frequency is Drude's, unscreened. All electrons are taken to have one mean free path λ, which isn't calculated. Correlations that make electrons heavier are left out."], "values": {"plasma_frequency_eV": 4.02, "rms_fermi_velocity_1e5_m_per_s": 4.12, "resistivity_times_mean_free_path_1e-16_ohm_m2": 13.8, "lowest_plasma_frequency_eV": 2.67, "highest_plasma_frequency_eV": 4.54, "resistivity_times_mean_free_path_along_best_axis_1e-16_ohm_m2": 10.6, "resistivity_times_mean_free_path_along_worst_axis_1e-16_ohm_m2": 35.4}, "structure": {"cell": {"a": 4.434, "c": 10.004}, "sites": [["La", "2g", 0, 0.5, 0.25], ["Pd", "1a", 0, 0, 0], ["Pd", "1b", 0.5, 0.5, 0], ["Pd", "2g", 0, 0.5, 0.6296], ["Zn", "1c", 0.5, 0.5, 0.5], ["Al", "1d", 0, 0, 0.5], ["Al", "2g", 0, 0.5, 0.8806]], "relaxed_in": "r²SCAN", "starting_structure": "a calculated one from the Alexandria database"}, "ground_state": {"method": "r²SCAN", "program": "dft", "energy_above_hull_meV_per_atom": 13, "magnetic_order": "none"}, "notes_on_the_results": {"notes": ["The plasma frequency is 4.54 eV in the ab plane and 2.67 along c, with a root mean square of 4.02. On their own k-mesh, these sums have 0.71 states per eV and atom at the Fermi level.", "The resistivity times λ is 10.6 × 10⁻¹⁶ Ω m² in the ab plane and 35.4 along c, with a harmonic mean of 13.8."]}, "run_times": {"this_property": ["r²SCAN single point with band energies (10 atoms, 256 k-points, bands at 50 k-points): 22 s on 4 vCPUs (AMD EPYC).", "r²SCAN single point with band energies, 6 runs (10 atoms, 256 k-points): from 14 s (bands at 115 k-points) to 36 s (bands at 320 k-points) on 16 vCPUs (AMD EPYC), summing to 2.5 min.", "BoltzTraP2, band interpolation and Boltzmann transport, 4 runs (10 atoms): from 5 s (8 bands, 50 irreducible k-points) to 7 s (9 bands, 660 irreducible k-points) on 4 vCPUs (AMD EPYC), summing to 23 s.", "Together these used 43 vCPU-minutes."]}}